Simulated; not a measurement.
{"formula": "K2NaMnCl6", "space_group": "I4/m", "property": "effective masses", "method": {"name": "r²SCAN+U+rVV10 without spin–orbit coupling or phonons, as the bare bands' conductivity masses, averaged over each edge's carriers at 300 K", "program": "The DFT code and BoltzTraP2 26.3.1"}, "notes": ["A carrier's mass is the harmonic mean over directions.", "The distance to the next band is the least at one k-point, among the states within 0.1 eV of the edge.", "A density-of-states mass is that of one band with both spins which would hold as many carriers.", "The moments are held in their order, which a real crystal may have lost at 300 K. Another order, even of nearly the same energy, can halve or double a heavy mass.", "These masses can depend strongly on the U, and with the same U two codes differed by a quarter in one of our tests. Real carriers in such a crystal may hop as small polarons, which are left out.", "Coordinates of k are in the reciprocal axes of the conventional cell.", "The remaining notes are on the crystal's structure and ground state.", "In our tests on five chlorides and bromides, the gap in r²SCAN with a U was up to 1.5 eV too narrow.", "r²SCAN+U+rVV10 can choose the wrong magnetic order, or give one to a crystal that really has none."], "caution": "Some of these results are doubtful; see the notes after them.", "values": {"electron_mass_mₑ": 8.4, "electron_masses_by_direction_mₑ": {"in the ab plane": 6.7, "along c": 18}, "electron_density_of_states_mass_mₑ": 5.2, "effective_density_of_conduction_states_at_300_K_per_cm3": 3e+20, "conduction_bottom_at": "zone-boundary point k = (0.5, 0.5, 0.5)", "distance_to_the_next_conduction_band_of_its_spin_eV": "over 5", "distance_to_the_conduction_bottom_of_the_other_spin_eV": 2.49, "hole_mass_mₑ": 3.0, "hole_masses_by_direction_mₑ": {"in the ab plane": 4.3, "along c": 1.8}, "hole_density_of_states_mass_mₑ": 1.8, "effective_density_of_valence_states_at_300_K_per_cm3": 6.3e+19, "valence_top_at": "Γ", "distance_to_the_next_valence_band_of_its_spin_eV": 0.53, "distance_to_the_valence_top_of_the_other_spin_eV": 0.61}, "structure": {"cell": {"a": 6.835, "c": 10.634}, "sites": [["K", "4d", 0, 0.5, 0.25], ["Na", "2a", 0, 0, 0], ["Mn", "2b", 0, 0, 0.5], ["Cl", "4e", 0, 0, 0.2548], ["Cl", "8h", 0.2062, 0.3348, 0]], "relaxed_in": "r²SCAN+U+rVV10 (U = 1.7 eV on Mn)", "starting_structure": "a calculated one from the Open Quantum Materials Database"}, "ground_state": {"method": "r²SCAN+U+rVV10", "program": "dft", "energy_above_hull_meV_per_atom": 18, "magnetic_order": "ferromagnetic"}, "notes_on_the_results": {"notes": ["Electrons, whose edge lies at the zone-boundary point k = (0.5, 0.5, 0.5): 6.67 mₑ in the ab plane and 18.0 along c, with a harmonic mean of 8.44. Their density-of-states mass, that of one band with both spins which would hold as many carriers as all their valleys do, is 5.17 mₑ. At the edge's own wavevector, the next band of its spin lies 6.46 eV higher. Among the states within 0.1 eV of the edge, that vertical distance falls to about 5.61 eV. The other spin's edge lies about 2.49 eV higher.", "The gap of these bands, 0.73 eV, is well under HSE06's, 1.82, but HSE06 can overstate the gaps of such compounds, so either may be the nearer."], "on_the_method": {"known_error": "We have no test on magnets or on bands as narrow as its electrons', whose masses depend strongly on the functional and the U, and whose real carriers often hop as small polarons."}}, "run_times": {"this_property": ["r²SCAN+U+rVV10 single point with band energies, 5 runs (10 atoms, 256 k-points, spin-polarised): from 16 s to 44 s (both of those: bands at 320 k-points) on 16 vCPUs, summing to 2.0 min.", "BoltzTraP2, band interpolation and Boltzmann transport (10 atoms, 2 bands, 300 irreducible k-points): 3 s on 4 vCPUs (AMD EPYC).", "Together these used 33 vCPU-minutes."]}}